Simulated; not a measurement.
{"material": "amorphous SiO₂/largely crystalline HfO₂ with an oxide layer of 50% Ce and 50% Ga", "family": "dipole layers between amorphous silica and largely crystalline hafnia", "design": {"dopant": "Ce", "codopant": "Ga", "share": 50}, "added_cations_1e14_per_cm2": {"Ce": 3.63, "Ga": 3.63}, "method": "Learned potentials made this structure. NEP89 quenched the two films, and PET-MAD relaxed them, and then, with every mass set to 25 u, melted the middle of the stack at 5000 K, held it at 3200 K for 4.5 ps, cooled it to 1400 K in 9 ps and then to 100 K, and relaxed it. r²SCAN at 500 eV (PAW, Γ point, dipole correction) then relaxed it for up to 12 steps, towards 0.12 eV/Å. Atoms tagged 0 stayed where the potentials put them, and those tagged 2 moved as one body. The undoped stacks' and crystalline oxides' values were calculated beforehand in the DFT code, with the same PAW files. A threshold shift is the vacuum step of a blank, which is the same stack with a layer of HfO₂, less this stack's.", "check_against_measurements": "This method missed its check: for six elements, differences between mean shifts were 0.32 V off, where 0.25 was allowed and predicting no change gives 0.44. That supports a large change's direction, and not its size. The other quantities are unchecked. No measured shift was compared for Ce. No measured shift was compared for Ga.", "limits": "There is no silicon channel, gate metal or fixed charge, and the layer was put at the interface by hand. The potentials have no explicit long-range electrostatics. PET-MAD's energies favour large dipoles more than r²SCAN's do, so it probably exaggerates differences between layers. The slab's free faces can set its gap. The melt's height is fixed by an assumed volume for each oxide, which the added thickness mostly repeats.", "note": "This is one small glass. Its step scatters from glass to glass by 0.6 to 1.2 V, depending on the layer, so only the mean of many is a prediction. A state's shares are as the DFT code divides it among the atoms, and another division would give other shares.", "zero_of_the_shifts": "The blank only adds HfO₂ to HfO₂, which should shift nothing, yet its vacuum step lies 0.26 ± 0.05 V from that of the stack with no layer, for an unknown cause. So the zero of these shifts is unsure by about that much, and those from the blank were mostly more negative than the measured ones. This layer's mean shift is negative from the blank and positive from the stack with no layer, so the calculation doesn't show which way it moves a threshold.", "threshold_shift_of_all_cells_V": {"mean": -0.253, "standard_error": 0.059, "cells": 126, "mean_from_the_stack_with_no_layer": 0.024}, "r2SCAN": {"vacuum_step_hafnia_less_silica_eV": -0.211, "slab_gap_eV": 0.367, "highest_filled_state_shares": {"O": 0.96, "Si": 0.0, "Hf": 0.04, "Ce": 0.0, "Ga": 0.0}, "lowest_empty_state_shares": {"O": 0.04, "Si": 0.0, "Hf": 0.0, "Ce": 0.96, "Ga": 0.0}, "threshold_shift_V": -1.348, "largest_force_left_eV_per_angstrom": 0.071, "dopants": {"Ce": {"effective_coordination_number": 4.42, "oxygen_bond_angstrom": 2.212, "share_of_its_oxygens_on_Si": 0.61, "share_of_its_oxygens_on_Hf": 0.39}, "Ga": {"effective_coordination_number": 4.37, "oxygen_bond_angstrom": 1.875, "share_of_its_oxygens_on_Si": 0.29, "share_of_its_oxygens_on_Hf": 0.76}}, "Si_O_Si_bridges": 40, "oxygens_on_one_Si": 16, "O_O_bonds": 0}, "structure_from_the_learned_potentials": {"cell_angstrom": [10.5, 10.5, 29.0], "elements": "O O Si O O O O Si Si O O Si O O O Si O O Si Si Si O O Si O O O Si O O Si Si O O O O O Si Si O O O Si Si O O Si O O Si O O O O O O O O O Si O Si Si O O O O Si Si O O Si O Hf O Hf O Hf Hf O O Hf Hf O O O O Hf O O O O O O O Hf O Hf O Hf O Hf O O Hf O O Hf O O O Hf O Hf O O O O O Hf O O O Hf O O O O Hf Hf O Hf Hf Hf O O O Hf O O O O O Hf Ce O O O O O O Ga Ga O Ga Ce O O Ce O O O Ga O Ce O", "tags": "0111010001010011100100100000110011000100101011101110101000011010111101111122111211212222112221121111121221112222222211111211121212211212222112221111111111111111111111", "positions_angstrom": [[2.293, 9.936, 7.146], [7.967, 0.228, 9.768], [5.525, 8.92, 11.328], [3.096, 2.777, 13.597], [10.026, 10.475, 7.351], [0.144, 10.045, 9.628], [7.614, 9.796, 6.042], [3.198, 8.731, 6.552], [0.568, 2.601, 8.619], [1.283, 4.852, 18.073], [9.346, 1.275, 5.254], [2.994, 2.124, 15.115], [1.461, 1.271, 8.627], [9.196, 4.045, 5.386], [2.87, 5.929, 10.502], [6.197, 6.279, 9.76], [6.843, 8.68, 12.245], [6.15, 9.936, 8.198], [1.002, 10.329, 8.046], [7.701, 5.227, 12.004], [3.392, 6.002, 7.428], [3.493, 7.612, 7.704], [0.974, 6.07, 12.253], [0.441, 7.893, 5.751], [5.853, 1.203, 6.236], [0.282, 7.858, 7.393], [1.754, 5.787, 7.494], [6.083, 5.442, 6.693], [7.589, 5.932, 10.523], [5.51, 10.44, 10.603], [0.398, 6.431, 8.203], [9.341, 2.633, 6.175], [5.292, 5.106, 10.365], [4.761, 4.059, 18.444], [2.081, 8.043, 5.479], [0.166, 2.857, 7.077], [4.703, 9.292, 6.07], [3.779, 4.673, 10.036], [6.062, 10.117, 6.581], [10.09, 9.16, 5.17], [6.282, 4.984, 12.757], [6.029, 2.026, 8.697], [8.329, 2.252, 12.376], [9.2, 10.286, 5.946], [1.988, 8.343, 11.228], [1.199, 3.664, 9.636], [2.582, 9.425, 12.327], [9.614, 5.577, 7.608], [1.572, 1.308, 15.192], [5.839, 4.651, 14.322], [9.698, 2.09, 9.35], [6.267, 6.156, 8.136], [6.818, 1.842, 11.945], [4.55, 5.86, 6.227], [2.579, 0.524, 11.956], [10.116, 6.56, 5.24], [7.469, 5.895, 5.92], [5.995, 3.833, 6.697], [8.076, 2.392, 7.155], [6.44, 0.516, 9.358], [4.232, 9.05, 12.308], [9.087, 5.544, 6.031], [9.496, 0.653, 10.069], [3.85, 4.76, 8.398], [1.82, 9.094, 13.735], [3.581, 3.291, 10.886], [5.596, 7.746, 10.204], [1.585, 6.785, 10.954], [6.465, 2.39, 7.179], [5.239, 7.929, 15.398], [0.476, 6.722, 9.753], [8.056, 8.027, 13.094], [6.571, 4.656, 20.202], [8.202, 0.609, 19.7], [4.759, 0.558, 21.82], [8.251, 1.819, 23.399], [6.559, 7.127, 19.652], [1.268, 6.071, 19.692], [2.811, 3.365, 18.392], [6.497, 2.97, 23.828], [2.94, 4.558, 20.177], [4.847, 9.747, 15.995], [9.997, 4.405, 22.297], [1.104, 10.21, 17.784], [4.758, 5.807, 21.815], [10.004, 0.529, 23.774], [1.248, 0.563, 21.816], [4.753, 7.067, 23.396], [6.785, 0.015, 15.419], [8.657, 2.37, 18.992], [10.007, 8.22, 23.826], [8.254, 8.535, 22.013], [4.756, 8.534, 22.008], [6.573, 9.763, 20.206], [7.639, 7.768, 17.205], [4.752, 1.819, 23.399], [6.253, 1.696, 19.585], [4.802, 5.841, 19.496], [10.032, 3.22, 16.329], [6.743, 3.344, 18.524], [2.992, 9.837, 20.212], [1.249, 1.82, 23.398], [9.772, 0.375, 15.583], [1.248, 3.287, 22.007], [1.25, 7.07, 23.393], [5.229, 6.384, 17.487], [5.772, 2.989, 14.243], [10.03, 3.652, 18.187], [6.508, 0.529, 23.771], [4.751, 3.281, 22.004], [3.0, 5.778, 23.759], [10.004, 9.657, 22.3], [8.247, 5.813, 21.816], [3.0, 4.4, 22.294], [8.248, 3.286, 22.009], [1.243, 5.81, 21.813], [3.364, 1.52, 18.943], [0.993, 2.376, 18.957], [7.014, 5.223, 15.278], [1.225, 9.882, 15.877], [5.227, 9.681, 17.98], [3.001, 8.217, 23.825], [3.044, 6.826, 18.988], [4.744, 0.312, 19.68], [3.006, 8.955, 16.245], [6.502, 5.778, 23.772], [10.028, 4.657, 20.181], [6.501, 8.219, 23.83], [8.494, 9.424, 16.105], [6.507, 9.653, 22.302], [8.259, 0.562, 21.818], [1.364, 0.461, 19.534], [8.386, 6.074, 19.729], [6.5, 4.404, 22.299], [0.35, 2.892, 13.373], [9.999, 2.971, 23.826], [3.001, 0.528, 23.767], [8.253, 7.067, 23.4], [3.0, 2.969, 23.824], [8.271, 4.832, 18.165], [10.067, 7.119, 19.474], [1.253, 8.537, 22.002], [9.998, 5.779, 23.769], [3.004, 9.653, 22.3], [3.441, 6.571, 16.278], [7.795, 8.037, 14.693], [3.048, 3.108, 16.385], [9.458, 1.235, 11.657], [6.805, 2.548, 16.794], [1.68, 6.369, 15.206], [9.501, 8.689, 12.876], [6.735, 8.647, 18.604], [6.963, 1.868, 15.183], [4.127, 0.917, 15.04], [10.223, 2.085, 14.971], [4.715, 1.866, 12.407], [10.018, 10.284, 20.162], [8.552, 3.834, 11.948], [0.272, 7.22, 13.948], [8.434, 2.089, 14.012], [8.076, 10.016, 18.039], [8.44, 6.418, 12.845], [6.607, 6.795, 16.058], [10.326, 8.415, 15.797], [1.406, 2.706, 11.757], [4.441, 5.309, 14.771]]}, "structure_after_r2SCAN": {"cell_angstrom": [10.5, 10.5, 29.0], "elements": "O O Si O O O O Si Si O O Si O O O Si O O Si Si Si O O Si O O O Si O O Si Si O O O O O Si Si O O O Si Si O O Si O O Si O O O O O O O O O Si O Si Si O O O O Si Si O O Si O Hf O Hf O Hf Hf O O Hf Hf O O O O Hf O O O O O O O Hf O Hf O Hf O Hf O O Hf O O Hf O O O Hf O Hf O O O O O Hf O O O Hf O O O O Hf Hf O Hf Hf Hf O O O Hf O O O O O Hf Ce O O O O O O Ga Ga O Ga Ce O O Ce O O O Ga O Ce O", "tags": "0111010001010011100100100000110011000100101011101110101000011010111101111122111211212222112221121111121221112222222211111211121212211212222112221111111111111111111111", "positions_angstrom": [[2.293, 9.936, 7.146], [8.031, 0.2, 9.716], [5.739, 8.927, 11.332], [3.405, 2.901, 13.418], [10.026, 10.475, 7.351], [0.204, 10.012, 9.598], [7.614, 9.796, 6.042], [3.198, 8.731, 6.552], [0.568, 2.601, 8.619], [1.954, 5.044, 17.837], [9.346, 1.275, 5.254], [3.397, 2.211, 14.935], [1.461, 1.271, 8.627], [9.196, 4.045, 5.386], [2.938, 5.889, 10.499], [6.297, 6.291, 9.744], [7.108, 8.742, 12.174], [6.15, 9.936, 8.198], [1.002, 10.329, 8.046], [7.983, 5.296, 11.853], [3.392, 6.002, 7.428], [3.493, 7.612, 7.704], [1.13, 6.194, 12.269], [0.441, 7.893, 5.751], [5.853, 1.203, 6.236], [0.282, 7.858, 7.393], [1.754, 5.787, 7.494], [6.083, 5.442, 6.693], [7.743, 5.929, 10.365], [5.65, 10.468, 10.643], [0.398, 6.431, 8.203], [9.341, 2.633, 6.175], [5.381, 5.131, 10.365], [5.404, 4.25, 18.227], [2.081, 8.043, 5.479], [0.166, 2.857, 7.077], [4.703, 9.292, 6.07], [3.882, 4.682, 10.021], [6.062, 10.117, 6.581], [10.09, 9.16, 5.17], [6.586, 5.052, 12.639], [6.029, 2.026, 8.697], [8.615, 2.361, 12.264], [9.2, 10.286, 5.946], [2.216, 8.372, 11.109], [1.233, 3.627, 9.644], [2.832, 9.403, 12.238], [9.614, 5.577, 7.608], [1.976, 1.432, 14.996], [6.168, 4.785, 14.218], [9.695, 2.064, 9.302], [6.267, 6.156, 8.136], [7.088, 1.948, 11.842], [4.55, 5.86, 6.227], [2.862, 0.504, 11.835], [10.116, 6.56, 5.24], [7.469, 5.895, 5.92], [5.995, 3.833, 6.697], [8.076, 2.392, 7.155], [6.499, 0.52, 9.338], [4.452, 8.982, 12.312], [9.087, 5.544, 6.031], [9.556, 0.621, 10.029], [3.85, 4.76, 8.398], [2.066, 9.152, 13.642], [3.746, 3.243, 10.783], [5.753, 7.767, 10.2], [1.701, 6.83, 10.926], [6.465, 2.39, 7.179], [5.707, 8.097, 15.225], [0.555, 6.733, 9.75], [8.415, 8.11, 12.911], [7.222, 4.843, 19.978], [8.863, 0.781, 19.478], [5.429, 0.76, 21.603], [8.921, 2.021, 23.182], [7.177, 7.303, 19.471], [1.887, 6.256, 19.491], [3.463, 3.54, 18.208], [7.167, 3.172, 23.61], [3.598, 4.752, 19.96], [5.29, 9.879, 15.811], [10.667, 4.607, 22.079], [1.715, 10.438, 17.588], [5.429, 6.009, 21.597], [10.674, 0.731, 23.556], [1.918, 0.765, 21.598], [5.423, 7.269, 23.179], [7.183, 0.138, 15.168], [9.314, 2.527, 18.723], [10.677, 8.422, 23.609], [8.925, 8.737, 21.795], [5.426, 8.736, 21.79], [7.216, 9.945, 19.985], [8.14, 7.919, 17.013], [5.422, 2.021, 23.182], [6.93, 1.892, 19.425], [5.424, 6.016, 19.304], [10.602, 3.454, 16.095], [7.394, 3.52, 18.342], [3.658, 10.04, 19.997], [1.919, 2.022, 23.18], [10.189, 0.52, 15.366], [1.918, 3.489, 21.789], [1.92, 7.272, 23.175], [5.75, 6.604, 17.316], [6.072, 3.109, 14.137], [10.683, 3.839, 17.981], [7.178, 0.731, 23.553], [5.421, 3.483, 21.787], [3.671, 5.98, 23.541], [10.674, 9.859, 22.082], [8.917, 6.015, 21.598], [3.67, 4.602, 22.076], [8.919, 3.488, 21.791], [1.913, 6.012, 21.595], [4.019, 1.714, 18.747], [1.645, 2.581, 18.77], [7.377, 5.325, 15.138], [1.643, 10.011, 15.706], [5.782, 9.851, 17.765], [3.671, 8.419, 23.607], [3.64, 7.021, 18.788], [5.402, 0.523, 19.487], [3.453, 9.104, 16.037], [7.172, 5.98, 23.555], [10.686, 4.851, 19.943], [7.171, 8.421, 23.612], [8.902, 9.577, 15.898], [7.177, 9.855, 22.084], [8.929, 0.764, 21.6], [2.027, 0.665, 19.345], [9.013, 6.264, 19.514], [7.17, 4.606, 22.081], [0.632, 2.938, 13.146], [10.669, 3.173, 23.609], [3.671, 0.73, 23.549], [8.923, 7.269, 23.183], [3.67, 3.171, 23.607], [8.913, 5.009, 17.951], [10.695, 7.303, 19.233], [1.924, 8.739, 21.785], [10.668, 5.981, 23.551], [3.674, 9.855, 22.082], [3.855, 6.785, 16.183], [8.272, 8.082, 14.532], [3.602, 3.137, 16.207], [9.648, 1.226, 11.595], [7.287, 2.641, 16.645], [2.073, 6.553, 15.136], [9.845, 8.767, 12.663], [7.295, 8.82, 18.417], [7.315, 1.991, 15.037], [4.53, 1.007, 14.687], [10.603, 2.231, 14.817], [5.035, 1.996, 12.37], [10.675, 10.472, 19.935], [8.834, 3.906, 11.757], [0.508, 7.26, 13.993], [8.754, 2.278, 13.885], [8.626, 10.196, 17.811], [8.732, 6.501, 12.628], [7.057, 6.938, 15.909], [10.719, 8.586, 15.761], [1.663, 2.484, 11.578], [4.788, 5.452, 14.66]]}, "run_times": ["melt and quench of 2 cells with the learned potential PET-MAD, 64 runs (166 atoms): 2,570 to 5,156 s each on 4 vCPUs (AMD EPYC, Intel Xeon).", "r²SCAN relaxation, 128 runs (166 atoms): 388 to 4,850 s each on 16 vCPUs (AMD EPYC, Intel Xeon).", "HSE06 single point, 4 runs (166 atoms): 879 to 1,239 s each on 16 vCPUs (AMD EPYC, Intel Xeon)."]}